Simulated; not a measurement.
{"formula": "C2H6ClN5O4", "space_group": "P-1", "property": "relaxed structure and formation energy", "method": {"name": "r²SCAN+rVV10", "program": "dft", "known_error": "On molecular and organic crystals with hydrogen in our tests, none with a Hubbard U, it put 14 formation energies 0.1 eV per atom below their measured enthalpies, and made volumes 5% too small, on average. Its competing phases and elements may have used any of our builds. Put on one zero, their energies agreed within 0.13 meV per atom in nine of ten, but about one magnetic run in fifty ended in another state."}, "notes": ["The hull is built from a list of measured and predicted phases of these elements, in the same method. Most of those were relaxed by a learned potential and then loosely by DFT, which in a few left the potential's cell as it was.", "The formation energy leaves out zero-point energy, which matters with so much hydrogen, and in our tests those of compounds rich in N–H bonds lay 0.06 to 0.19 eV per atom below their measured enthalpies.", "The cohesive energy is relative to free atoms, and not to free molecules.", "An organic compound can lie far above the hull and still keep, since its bonds change only over high barriers.", "The groups are judged by their atoms' distances, and leave out bonds to metals.", "A label such as C1 counts that element's sites, in the structure's order.", "The formation energy is relative to graphite, H₂ molecules, O₂ molecules, N₂ molecules and Cl₂ molecules.", "Our list of phases has no other structure of this formula, so none was compared.", "In a crystal of molecules, the gap in r²SCAN+rVV10 was typically 35 to 45% narrower than by G₀W₀ in our tests."], "values": {"formation_energy_eV_per_atom": -0.227, "energy_above_hull_meV_per_atom": 556, "cohesive_energy_eV_per_atom": 3.9, "band_gap_eV": 4.68, "gap_is_direct": true, "least_direct_gap_eV": 4.68, "density_g_per_cm3": 1.96, "volume_Å3_per_atom": 9.4, "magnetic_order": "none", "covalent_groups_of_non_metals_per_formula_unit": {"C2H6N5": 1, "ClO4": 1}, "dimensions_of_bonding": 0, "is_polar": false, "nearest_neighbours_Å": {"H–N": 1.01, "C–N": 1.31, "O–Cl": 1.45}, "neighbours": {"C1 and C2": "3 N at 1.31 to 1.38 Å", "H1": "1 N at 1.02 Å, facing 1 O at 1.86 Å (N–H···O 172°)", "H2, H3, H4 and H5": "1 N at 1.01 Å, facing 1 O at 2.05 to 2.24 Å (N–H···O 136 to 153°)", "H6": "1 N at 1.02 Å, facing 1 N at 1.94 Å (N–H···N 163°)", "O1, O2, O3 and O4": "1 Cl at 1.45 Å", "N1": "1 H at 1.02 Å and 2 C at 1.35 and 1.38 Å (C–N–C 107°)", "N2 and N4": "2 H at 1.01 to 1.02 Å (117 to 118° apart) and 1 C at 1.33 to 1.34 Å", "N3": "1 H at 1.01 Å, 1 C at 1.33 Å and 1 N at 1.38 Å (C–N–N 112°)", "N5": "1 C at 1.31 Å and 1 N at 1.38 Å (C–N–N 104°)", "Cl": "4 O at 1.45 Å"}, "lowest_mixture_of_other_formulas": [{"formula": "NH4Cl", "space_group": "P-43m", "share_of_atoms": 0.333, "formation_energy_eV_per_atom": -0.706, "structure_is_from": "the Materials Project"}, {"formula": "CO2", "space_group": "Pa-3", "share_of_atoms": 0.222, "formation_energy_eV_per_atom": -1.384, "structure_is_from": "the Materials Project"}, {"formula": "N2", "space_group": "P4_2/mnm", "share_of_atoms": 0.185, "formation_energy_eV_per_atom": -0.047, "structure_is_from": "the Materials Project"}, {"formula": "NH4HCO3", "space_group": "Pccn", "share_of_atoms": 0.185, "formation_energy_eV_per_atom": -0.965, "structure_is_from": "the Materials Project"}, {"formula": "C3H3O3N3", "space_group": "C2/c", "share_of_atoms": 0.074, "formation_energy_eV_per_atom": -0.711, "structure_is_from": "the Materials Project"}], "energy_above_that_mixture_meV_per_atom": 556}, "measured": ["Measured at 150 K: a = 5.307 Å, b = 7.598 Å, c = 9.161 Å, α = 74.42°, β = 84.55° and γ = 83.65° (CrystEngComm, 2012; COD 7214999). The relaxed volume is 4.0% smaller. In the measured cell, the relaxed fractional coordinates put every atom but H within 0.11 Å of its measured place, and every H within 0.27 Å. A measured place of H is often rough, above all where it was found with X-rays, which hardly see H and put it too near the atom that it is bonded to.", "Measured: volume 9.80 Å³/atom (150 K, diffraction)."], "structure": {"cell": {"a": 5.27, "b": 7.562, "c": 8.894, "alpha": 74.66, "beta": 83.62, "gamma": 83.74}, "sites": [["C", "2i", 0.0078, 0.1045, 0.1895], ["C", "2i", 0.2154, 0.9374, 0.3867], ["H", "2i", 0.0717, 0.1734, 0.7053], ["H", "2i", 0.181, 0.7063, 0.9722], ["H", "2i", 0.2051, 0.335, 0.1801], ["H", "2i", 0.2457, 0.6664, 0.4998], ["H", "2i", 0.2815, 0.9258, 0.9294], ["H", "2i", 0.4355, 0.8049, 0.5583], ["O", "2i", 0.2268, 0.4575, 0.9139], ["O", "2i", 0.2376, 0.3877, 0.6688], ["O", "2i", 0.382, 0.5448, 0.2457], ["O", "2i", 0.4328, 0.1758, 0.8781], ["N", "2i", 0.0316, 0.9352, 0.2889], ["N", "2i", 0.1458, 0.8427, 0.9259], ["N", "2i", 0.175, 0.2011, 0.227], ["N", "2i", 0.2773, 0.7937, 0.5056], ["N", "2i", 0.307, 0.0994, 0.3521], ["Cl", "2i", 0.3799, 0.3697, 0.8039]], "relaxed_in": "r²SCAN+rVV10", "before_relaxation": {"source": "a measured one from the Crystallography Open Database", "space_group": "P-1", "cell": {"a": 5.307, "b": 7.598, "c": 9.161, "alpha": 74.42, "beta": 84.55, "gamma": 83.65}, "sites": [["C", "2i", 0.0052, 0.1024, 0.1936], ["C", "2i", 0.2145, 0.9369, 0.3863], ["H", "2i", 0.05, 0.147, 0.705], ["H", "2i", 0.164, 0.741, 0.962], ["H", "2i", 0.198, 0.301, 0.189], ["H", "2i", 0.24, 0.695, 0.5], ["H", "2i", 0.256, 0.913, 0.925], ["H", "2i", 0.399, 0.798, 0.544], ["O", "2i", 0.2215, 0.4519, 0.9156], ["O", "2i", 0.2325, 0.3889, 0.6776], ["O", "2i", 0.3958, 0.5416, 0.2372], ["O", "2i", 0.4335, 0.1774, 0.8782], ["N", "2i", 0.0292, 0.9353, 0.292], ["N", "2i", 0.1516, 0.8444, 0.9171], ["N", "2i", 0.1717, 0.198, 0.2289], ["N", "2i", 0.277, 0.7937, 0.5034], ["N", "2i", 0.3075, 0.0963, 0.352], ["Cl", "2i", 0.3744, 0.3699, 0.8087]]}}, "notes_on_the_results": {"notes": ["DFT reaches this structure both by itself and after a learned potential has taken the relaxation's first steps. No distortion of lower symmetry was looked for, except any that an order of spins or orbitals brings, so the crystal may be unstable against one.", "Through its 3 N, each C shares a corner with 1 C (C–N–C 107°). Through its 4 O, Cl shares no corner.", "The strongest bonds, judged by their lengths, form separate C₂H₆N₅ and ClO₄ groups, and the shortest contact between those is H–O at 1.86 Å. Between atoms other than H it is O–O at 2.80 Å.", "The relaxed crystal is itself among the listed phases, and the Materials Project or the COD lists a sample in its space group.", "No moments survive from a start with parallel spins.", "The band gap is direct, at Γ. The valence bands are as high at the zone-boundary point k = (0, 0.5, 0), to within 0.01 eV. Here k is in the reciprocal axes of the conventional cell."]}, "run_times": {"relaxation_and_ground_state": ["The learned potential PET-MAD, first guess at the structure, which DFT may not use (36 atoms): 24 s on 4 vCPUs (AMD EPYC).", "r²SCAN+rVV10 single point, 2 runs (36 atoms, 30 k-points, spin-polarised): 5 to 35 s each on 16 vCPUs.", "r²SCAN+rVV10 relaxation, 4 runs (36 atoms): from 17 s (120 k-points, 2 steps) to 27 s (30 k-points, 13 steps) on 16 vCPUs (AMD EPYC), summing to 82 s.", "r²SCAN+rVV10 single point with band energies, 2 runs (36 atoms, 30 k-points): 10 s (bands at 51 k-points) and 18 s (bands at 113 k-points) on 16 vCPUs (AMD EPYC).", "Together these used 42 vCPU-minutes."]}}